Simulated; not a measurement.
{"formula": "La2Fe3Al9", "space_group": "C2/c", "property": "orbital make-up of the electronic states", "method": {"name": "r²SCAN, with Löwdin's projections of the states", "program": "our DFT code", "known_error": "In our tests on 61 crystals, our DFT code and VASP agreed within 0.05 eV on a centre and 1 point on a share nine times in ten, but another choice of orbitals often changes a share by 10 to 60% of itself, and typically moves a centre by 0.1 eV, or by 0.3 for an early metal's d and 0.7 for a metal's p."}, "notes": ["Our DFT code projects the states on free atoms' orbitals, made orthogonal by Löwdin's method, and our own script averages over energy, so counts and shares are approximate.", "A shell's centre is the mean energy of the middle 80% of its filled states, over all its element's atoms, and its marks are the means around their 10% and 90% points. Its count includes its share of the bonds, so a formally empty shell has one too.", "Energies are from the Fermi level, and states are counted down to −12 eV, or −17 for La 5d and Al 3p. A shell may have gaps between its marks, so its centre is a mean and needn't be a level. Weight in a distant band can pull a mark far out, and the centre too.", "Densities of states are of both spins, and are converged to about 5%, except beside narrow peaks and in dips. Those at the Fermi level are averaged over about 0.1 eV, so beside a steep edge they take in its tail.", "The rest of the states lies in shells that aren't named, such as most elements' outer s, or in no orbital, as between the atoms. Most metals' empty p shells aren't projected on, so their neighbours' counts and shares take in part of that weight.", "The d shell of La is wide enough to take in part of the neighbours' states, so its weight in the filled states and at the Fermi level can be too high.", "The f shell of La is empty in the free atom, so its count is mixed in from other states, and its weight in the filled states and at the Fermi level depends much on the projection.", "The remaining notes are on the crystal's structure and ground state.", "r²SCAN puts the magnetic metals Cr, Fe and Co too low in energy beside many of their compounds, so one that has been made can seem unstable, most of all where that element is among its competing phases.", "A non-collinear magnetic order, of which none was calculated, may be lower.", "r²SCAN can give a metal moments that are too large, or that the real one lacks, and can choose the wrong order."], "structure": {"cell": {"a": 13.363, "b": 7.516, "c": 10.73, "beta": 114.75}, "sites": [["La", "8f", 0.17, 0.0798, 0.2468], ["Fe", "4c", 0.25, 0.25, 0], ["Fe", "8f", 0.0834, 0.2379, 0.5027], ["Al", "4e", 0, 0.3659, 0.25], ["Al", "8f", 0.0612, 0.0926, 0.9266], ["Al", "8f", 0.0938, 0.4186, 0.0386], ["Al", "8f", 0.1008, 0.3219, 0.7474], ["Al", "8f", 0.2211, 0.4173, 0.4353]], "relaxed_in": "r²SCAN", "starting_structure": "a calculated one from the Alexandria database"}, "values": {"filled_shells": {"La 5d": {"electrons_per_atom": 2.7, "centre_eV": -2.28, "lower_mark_eV": -5.7, "upper_mark_eV": -0.5}, "La 4f": {"electrons_per_atom": 0.2, "centre_eV": -1.45, "lower_mark_eV": -4.1, "upper_mark_eV": -0.2}, "Fe 3d": {"electrons_per_atom": 6.9, "centre_eV": -2.01, "lower_mark_eV": -3.5, "upper_mark_eV": -0.4}, "Al 3p": {"electrons_per_atom": 2.2, "centre_eV": -3.26, "lower_mark_eV": -8.1, "upper_mark_eV": -0.7}}, "states_at_the_fermi_level_per_eV_per_atom": 0.48, "mean_states_per_eV_per_atom_in_ranges_from_the_fermi_level": {"−1.5 to 0 eV": 0.74, "−0.3 to 0 eV": 0.58, "0 to 0.3 eV": 0.41, "0 to 1.5 eV": 0.41}, "shares_at_the_fermi_level_percent": {"Fe 3d": 49, "Al 3p": 26, "La 5d": 14, "La 4f": 2, "the rest": 9}, "states_at_the_fermi_level_per_eV_per_atom_of_its_element": {"La 5d": 0.45, "La 4f": 0.083, "Fe 3d": 1.09, "Al 3p": 0.19}}, "ground_state": {"method": "r²SCAN", "program": "our DFT code", "energy_above_hull_meV_per_atom": 94, "magnetic_order": "ferrimagnetic"}, "notes_on_the_results": {"notes": ["Within 1.5 eV of the Fermi level the density of states, per eV and atom and averaged over about 0.1 eV, is highest (0.92) at −0.70 eV. Within 1.5 eV of the Fermi level it is lowest (0.26) at +0.95 eV."]}, "run_times": {"this_property": ["Our DFT code, r²SCAN single point with density of states (28 atoms, 6×6×6 k-mesh, 11×11×11 k-mesh for the density of states, spin-polarised): 8.8 min on 16 vCPUs (Intel Xeon)."]}}